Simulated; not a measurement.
{"series": "Reduction of M(V) with 1 × fluoride, at a net charge of −1, to M(IV), with a proton for each electron", "what_changes": "the element M", "about": "These values are gathered from the members' own records, and the series may have further members that aren't given here. A pair of members is compared in the methods that have both. The methods disagree on it if two put it in opposite orders, each by more than any stated margin, and it's otherwise too close to tell if one is within that margin. Signs are counted likewise. A percentage is null where the mean size is within the margin. Agreement between methods doesn't show that they're right.", "quantities": [{"quantity": "standard potential against the hydrogen electrode, in V, with 12 outer waters", "methods_and_checks": ["Single points in def2-TZVPD and SMD water, with any CCSD(T) in a local approximation (DLPNO) and near its basis limit, on B3LYP-D4's structures and vibrations of the lowest forms that a learned potential proposed, at 25 °C. Any CCSD(T) has ωB97M-V's outer waters. All methods share their arrangements, which scatter by about 6 kJ/mol a solute, so small differences between members may be chance. Against 76 potentials that were measured, or follow from measured constants, ωB97M-V's values with 12 outer waters were 0.20 V off on average (34% of their mean size), with a mean error of +0.12. The other methods' average misses were: PBE0-D3(BJ) 0.19, r²SCAN-D4 0.31, CCSD(T) 0.08 (on 12). Between like-charged cases that differ only in the ion or the ligand, the 104 changes were off by 35% of their measured mean size, and 96% of the 83 of 0.2 V or more had the right sign. Within one oxidation state, the 46 changes were off by 14% of their measured mean size, and 100% of the 35 of 0.2 V or more had the right sign. The check of ωB97M-V, whose marks were 0.3 V, 50% and 85%, was passed."], "members": [{"member": "V", "note": "[VO₂F(OH)]⁻ + H₂O + H⁺ + e⁻ ⇌ [VOF(OH)₂(H₂O)]⁻.", "ωB97M-V": 0.81, "PBE0-D3(BJ)": 0.57, "r²SCAN-D4": 0.12}, {"member": "Mo", "note": "[MoOF(OH)₃(H₂O)]⁻ + H⁺ + e⁻ ⇌ [MoF(OH)₄(H₂O)]⁻.", "ωB97M-V": -0.3, "PBE0-D3(BJ)": -0.35, "r²SCAN-D4": -0.64}, {"member": "W", "note": "[WOF(OH)₃]⁻ + H₂O + H⁺ + e⁻ ⇌ [WF(OH)₄(H₂O)]⁻.", "ωB97M-V": -0.84, "PBE0-D3(BJ)": -1.01, "r²SCAN-D4": -1.14}], "agreement": {"margin": 0.05, "all methods": {"on_each_member's_sign": {"agree": 3, "disagree": 0}, "on_each_pair's_order": {"agree": 3, "disagree": 0}}, "PBE0-D3(BJ) against ωB97M-V": {"on_each_member's_sign": {"agree": 3, "disagree": 0}, "on_each_pair's_order": {"agree": 3, "disagree": 0}, "mean_difference": -0.153, "mean_absolute_difference_as_percent_of_the_mean_size": 23.6, "mean_absolute_difference_in_changes_between_members_as_percent_of_their_mean_size": 11.5}, "r²SCAN-D4 against ωB97M-V": {"on_each_member's_sign": {"agree": 3, "disagree": 0}, "on_each_pair's_order": {"agree": 3, "disagree": 0}, "mean_difference": -0.443, "mean_absolute_difference_as_percent_of_the_mean_size": 68.2, "mean_absolute_difference_in_changes_between_members_as_percent_of_their_mean_size": 23.6}}}, {"quantity": "standard potential against the hydrogen electrode, in V, with no outer waters", "methods_and_checks": ["Single points in def2-TZVPD and SMD water, with any CCSD(T) in a local approximation (DLPNO) and near its basis limit, on B3LYP-D4's structures and vibrations of the lowest forms that a learned potential proposed, at 25 °C. Each species' form was chosen by ωB97M-V, allowing for outer waters, and so needn't be its lowest without them, or in another method. Against 76 potentials that were measured, or follow from measured constants, ωB97M-V's values with no outer waters were 0.47 V off on average (83% of their mean size), with a mean error of +0.43. The other methods' average misses were: PBE0-D3(BJ) 0.36, r²SCAN-D4 0.27, LC-ωPBE-D3(BJ) 0.44, CCSD(T) 0.29 (on 12). Between like-charged cases that differ only in the ion or the ligand, the 104 changes were off by 29% of their measured mean size, and 99% of the 83 of 0.2 V or more had the right sign. Within one oxidation state, the 46 changes were off by 18% of their measured mean size, and 100% of the 35 of 0.2 V or more had the right sign. The check of ωB97M-V, whose marks were 0.3 V, 50% and 85%, was missed."], "members": [{"member": "V", "note": "[VO₂F(OH)]⁻ + H₂O + H⁺ + e⁻ ⇌ [VOF(OH)₂(H₂O)]⁻.", "ωB97M-V": 0.45, "PBE0-D3(BJ)": 0.24, "r²SCAN-D4": -0.22, "LC-ωPBE-D3(BJ)": 0.38}, {"member": "Mo", "note": "[MoOF(OH)₃(H₂O)]⁻ + H⁺ + e⁻ ⇌ [MoF(OH)₄(H₂O)]⁻.", "ωB97M-V": -0.48, "PBE0-D3(BJ)": -0.59, "r²SCAN-D4": -0.85, "LC-ωPBE-D3(BJ)": -0.42}, {"member": "W", "note": "[WOF(OH)₃]⁻ + H₂O + H⁺ + e⁻ ⇌ [WF(OH)₄(H₂O)]⁻.", "ωB97M-V": -1.18, "PBE0-D3(BJ)": -1.32, "r²SCAN-D4": -1.48, "LC-ωPBE-D3(BJ)": -1.16}], "agreement": {"margin": 0.05, "all methods": {"on_each_member's_sign": {"agree": 2, "disagree": 1}, "on_each_pair's_order": {"agree": 3, "disagree": 0}}, "PBE0-D3(BJ) against ωB97M-V": {"on_each_member's_sign": {"agree": 3, "disagree": 0}, "on_each_pair's_order": {"agree": 3, "disagree": 0}, "mean_difference": -0.153, "mean_absolute_difference_as_percent_of_the_mean_size": 21.8, "mean_absolute_difference_in_changes_between_members_as_percent_of_their_mean_size": 6.1}, "r²SCAN-D4 against ωB97M-V": {"on_each_member's_sign": {"agree": 2, "disagree": 1}, "on_each_pair's_order": {"agree": 3, "disagree": 0}, "mean_difference": -0.447, "mean_absolute_difference_as_percent_of_the_mean_size": 63.5, "mean_absolute_difference_in_changes_between_members_as_percent_of_their_mean_size": 22.7}, "LC-ωPBE-D3(BJ) against ωB97M-V": {"on_each_member's_sign": {"agree": 3, "disagree": 0}, "on_each_pair's_order": {"agree": 3, "disagree": 0}, "mean_difference": 0.00333, "mean_absolute_difference_as_percent_of_the_mean_size": 7.1, "mean_absolute_difference_in_changes_between_members_as_percent_of_their_mean_size": 8.0}}}]}